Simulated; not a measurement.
{"formula": "Pd2TiAl", "space_group": "Fm-3m", "property": "surface energy and work function", "of": {"face": "(1 1 1)", "termination": "half a plane of Al, with Pd at 0.90 Å beneath it as cut"}, "method": {"name": "r²SCAN on a slab", "program": "dft", "known_error": "In our r²SCAN tests, work functions were 0.2 eV too low on average and up to 0.7 (37 faces of 16 crystals), and five elements' mean surface energies within 21% of measurement; compounds' are untested."}, "notes": ["The surface stress is rough: in our test on one face of a metal, it went from 0.8 to 1.9 N/m with the mesh and the thickness.", "The cut leaves half of one plane on each side, and a face that ends in a whole plane can have very different values.", "The cut breaks 23.9 Pd–Al (2.69 Å), 18.0 Pd–Pd (3.11 Å), 18.0 Ti–Al (3.11 Å) and 12.0 Pd–Ti (2.69 Å) bonds per nm², for the two new faces together.", "The slab is bare and stoichiometric. A learned potential (PET-OMat) chose its cut and starting positions, from which r²SCAN relaxed it. A reconstruction may have been missed, and no other thickness was tried."], "structure": {"cell": {"a": 6.211}, "sites": [["Pd", "8c", 0.25, 0.25, 0.25], ["Ti", "4a", 0, 0, 0], ["Al", "4b", 0.5, 0.5, 0.5]], "relaxed_in": "r²SCAN", "starting_structure": "a calculated one from the Materials Cloud three-dimensional crystals database, as copied in the data set Massive Atomic Diversity", "slab": {"atoms": 32, "thickness_A": 14.3, "surface_cell": {"a": 4.39, "b": 7.61, "gamma": 90.0}}}, "values": {"surface_energy_J_per_m2": 1.77, "work_function_eV": 4.65, "tensile_surface_stress_averaged_over_directions_N_per_m": 1.5, "outer_atoms_move_out_from_slab_middle_A": {"Al": -0.29}}, "ground_state": {"method": "r²SCAN", "program": "dft", "energy_above_hull_meV_per_atom": 0, "magnetic_order": "none"}, "notes_on_the_results": {"notes": ["Another cut of this face gives 1.84 J/m², as the mean of its two sides."]}, "run_times": {"this_property": ["The learned potential PET-OMat, first guess at the structure, which DFT may not use (4 atoms): 13 s on 4 vCPUs (AMD EPYC).", "The learned potential PET-OMat, screening and relaxations of candidate slabs, 3 runs (at most 112 atoms): from 26 s (1 face) to 72 s (8 faces) on 16 vCPUs (Intel Xeon), summing to 2.1 min.", "r²SCAN relaxation in a fixed cell, 5 runs (cell with vacuum): from 20 s (20 atoms, 81 k-points, 4 steps) to 42 s (28 atoms, 54 k-points, 6 steps) on 16 vCPUs (AMD EPYC), summing to 2.5 min.", "r²SCAN single point, 5 runs: from 14 s (20 atoms, 169 k-points, cell with vacuum) to 42 s (32 atoms, 104 k-points, cell with vacuum) on 16 vCPUs (AMD EPYC), summing to 2.5 min.", "r²SCAN single point, 4 runs: from 29 s (4 atoms, 3,211 k-points) to 72 s (16 atoms, 169 k-points, cell with vacuum) on 4 vCPUs (AMD EPYC), summing to 3.1 min.", "Together these used 2.1 vCPU-hours.", "These runs were for 5 cuts of its faces together."]}}